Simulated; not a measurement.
{"formula": "AgBiGe2S6", "space_group": "C2/c", "property": "Bader charges", "method": {"name": "r²SCAN, with Bader's analysis of the density", "program": "our DFT code", "known_error": "In our tests on over 100 crystals, our DFT code's and VASP's mean charges of an element differed by 0.01 e in the median, and by about 0.3 e at most, in perchlorates, where our DFT code's match a calculation with all the electrons."}, "notes": ["Sites are numbered by element in the order of the structure's list, and are given only where an element's atoms differ by 0.05 e or more.", "A Bader charge is not an oxidation state: in a salt it's usually smaller, and in an alloy it also counts how the atoms share the space.", "Our own script averages the atoms' charges, and gives any maximum of the density on a bond between two like atoms of a non-metal or metalloid to those atoms.", "The values leave out spin–orbit coupling.", "The remaining notes are on the crystal's structure and ground state.", "r²SCAN puts Cu's and Ag's filled d levels too high, so such a compound's gap is typically 0.6 to 1.1 eV too narrow, and can close.", "With spin–orbit coupling a gap in r²SCAN is usually too narrow, so it needn't be nearer the real one than the gap without."], "values": {"mean_charges_e": {"Ag": 0.5, "Bi": 1.42, "Ge": 1.42, "S": -0.79}, "charges_of_unlike_sites_e": {"S1": -0.84, "S2": -0.77, "S3": -0.77}, "mean_basin_volumes_Å3": {"Ag": 20.3, "Bi": 22.8, "Ge": 13.4, "S": 27.8}}, "structure": {"cell": {"a": 12.737, "b": 11.858, "c": 6.529, "beta": 106.1}, "sites": [["Ag", "4e", 0, 0.1981, 0.25], ["Bi", "4e", 0, 0.6232, 0.25], ["Ge", "8f", 0.2024, 0.0771, 0.7621], ["S", "8f", 0.1178, 0.4195, 0.1737], ["S", "8f", 0.135, 0.0698, 0.046], ["S", "8f", 0.1361, 0.2366, 0.6006]], "relaxed_in": "r²SCAN", "starting_structure": "a calculated one from the Alexandria database"}, "ground_state": {"method": "r²SCAN", "program": "our DFT code", "energy_above_hull_meV_per_atom": 53, "magnetic_order": "none"}, "run_times": {"this_property": ["Our DFT code, r²SCAN single point with Bader charges (20 atoms, 90 k-points): 14 s on 16 vCPUs (AMD EPYC)."]}}